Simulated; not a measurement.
{"formula": "SrSn5Cl12", "space_group": "C2/m", "property": "electric field gradients and quadrupole couplings", "method": {"name": "r²SCAN+rVV10", "program": "dft", "known_error": "In our tests on 74 crystals, 83 quadrupole couplings of various elements lay typically 10% from the measured ones, and within 25% four times in five, though small ones can be far off."}, "notes": ["The gradients are for atoms at rest. Vzz is the tensor's principal value of largest size. A coupling is the size of eQVzz/h, for the isotope's tabulated quadrupole moment Q (Stone, IAEA, INDC(NDS)-0833, 2021). A site's number counts its element's sites in the structure's order.", "Spin–orbit coupling is left out, which can move the gradients at and beside Sn. In our tests it moved some heavy elements' by next to nothing, and Bi's in Bi₂Se₃ by over half.", "The remaining notes are on the crystal's structure and ground state.", "The gap of a halide in r²SCAN+rVV10 is typically 25 to 35% too narrow, by our tests."], "values": {"sites": {"Sr": {"Vzz_1e21_V_per_m2": 4.43, "asymmetry": 0.01, "isotope": "87Sr", "quadrupole_coupling_size_MHz": 32.7, "highest_NQR_line_MHz": 5.45}, "Sn1": {"Vzz_1e21_V_per_m2": 4.91, "asymmetry": 0.01}, "Sn2": {"Vzz_1e21_V_per_m2": 4.72, "asymmetry": 0.0}, "Sn3": {"Vzz_1e21_V_per_m2": 4.92, "asymmetry": 0.01}, "Cl1": {"Vzz_1e21_V_per_m2": -2.22, "asymmetry": 0.15, "Vzz_axis": "at 62° to its shortest bond (to Sn)", "isotope": "35Cl", "quadrupole_coupling_size_MHz": 4.39, "highest_NQR_line_MHz": 2.2}, "Cl2": {"Vzz_1e21_V_per_m2": -4.05, "asymmetry": 0.63, "Vzz_axis": "at 80° to its shortest bond (to Sn)", "isotope": "35Cl", "quadrupole_coupling_size_MHz": 7.99, "highest_NQR_line_MHz": 4.25}, "Cl3": {"Vzz_1e21_V_per_m2": -2.79, "asymmetry": 0.12, "Vzz_axis": "at 62° to its shortest bond (to Sn)", "isotope": "35Cl", "quadrupole_coupling_size_MHz": 5.52, "highest_NQR_line_MHz": 2.77}, "Cl4": {"Vzz_1e21_V_per_m2": -4.1, "asymmetry": 0.64, "Vzz_axis": "at 79° to its shortest bond (to Sn)", "isotope": "35Cl", "quadrupole_coupling_size_MHz": 8.11, "highest_NQR_line_MHz": 4.32}}}, "structure": {"cell": {"a": 7.488, "b": 12.969, "c": 11.174, "beta": 102.92}, "sites": [["Sr", "2a", 0, 0, 0], ["Sn", "2d", 0, 0.5, 0.5], ["Sn", "4g", 0, 0.3333, 0], ["Sn", "4h", 0, 0.1671, 0.5], ["Cl", "4i", 0.1242, 0, 0.3684], ["Cl", "4i", 0.2937, 0, 0.8702], ["Cl", "8j", 0.1229, 0.3326, 0.3707], ["Cl", "8j", 0.2116, 0.1686, 0.1294]], "relaxed_in": "r²SCAN+rVV10", "starting_structure": "a calculated one from the Alexandria database"}, "ground_state": {"method": "r²SCAN+rVV10", "program": "dft", "energy_above_hull_meV_per_atom": 98, "magnetic_order": "none"}, "notes_on_the_results": {"notes": ["By Löwdin's projections, Cl2's p orbital along the axis of Vzz holds 1.88 electrons, and the two across it 1.79 each on average; Cl3's p orbital along the axis of Vzz holds 1.86 electrons, and the two across it 1.79 each on average; Cl4's p orbital along the axis of Vzz holds 1.88 electrons, and the two across it 1.79 each on average. These counts move charge from anions to cations, so they compare only between sites with like neighbours, and to about 0.03 electron. In our tests an imbalance of under 0.2 electron followed the gradient poorly."]}, "run_times": {"this_property": ["r²SCAN+rVV10 single point with electric field gradients (18 atoms, 81 k-points): 6 s on 16 vCPUs (AMD EPYC).", "r²SCAN+rVV10 single point (18 atoms, 81 k-points): 8 s on 16 vCPUs (AMD EPYC).", "Together these used 3.7 vCPU-minutes."]}}